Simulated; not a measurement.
{"formula": "Mg3Mn4O7", "space_group": "Immm", "property": "band gap", "method": {"name": "HSE06, without phonons or spin–orbit coupling", "program": "dft", "known_error": "In our tests on eight chalcogenides of divalent manganese, HSE06 missed the measured gap by 0.3 eV on average, and was about 1 eV too narrow in the one oxide."}, "notes": ["Whether the gap is direct is judged in the zone of the magnetic cell, which is twice as large as the crystal's primitive cell and folds its bands.", "Excitations within a partly filled d shell can absorb light far below this gap.", "The remaining notes are on the crystal's structure and ground state.", "r²SCAN+U can choose the wrong magnetic order, or give one to a crystal that really has none."], "structure": {"cell": {"a": 3.059, "b": 4.356, "c": 21.646}, "sites": [["Mg", "2a", 0, 0, 0], ["Mg", "4i", 0, 0, 0.1412], ["Mn", "4i", 0, 0, 0.2851], ["Mn", "4i", 0, 0, 0.4286], ["O", "2d", 0.5, 0, 0.5], ["O", "4j", 0.5, 0, 0.0703], ["O", "4j", 0.5, 0, 0.2085], ["O", "4j", 0.5, 0, 0.3565]], "relaxed_in": "r²SCAN+U (U = 1.7 eV on Mn)", "starting_structure": "a calculated one from the Materials Project"}, "values": {"band_gap_eV": 3.32, "gap_type": "indirect", "least_direct_gap_eV": 3.39, "sizes_of_the_largest_moments_within_atomic_spheres_μB": {"Mn": 4.21}}, "ground_state": {"method": "r²SCAN+U", "program": "dft", "energy_above_hull_meV_per_atom": 27, "band_gap_eV": 2.51, "magnetic_order": "antiferromagnetic"}, "run_times": {"this_property": ["HSE06 single point with band energies (28 atoms, 32 k-points, bands at 3 k-points, spin-polarised): 58 s on 16 vCPUs (AMD EPYC)."]}}